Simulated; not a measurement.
{"fragment": "SiH2I", "formula": "SiH2I", "face": "tetragonal WSi₂(112)", "about": "Part of a network of reactions for the thermal atomic layer deposition of WSi2 on itself. The slab was cut from the crystal at rev-vdW-DF2's lattice (a = 3.226, c = 7.858 Å), and is 8.4 Å thick, with its lowest 57% of atoms held and Si outermost. In rev-vdW-DF2 it had the lowest surface energy of 19 endings of 9 low-index faces that aren't polar, each in its smallest cell, at chemical potentials midway between those of the film's equilibria with its two neighbouring solids. In rev-vdW-DF2's tests of this slab with Cl, CO and an adatom, a finer k-mesh than the energies' moved an energy of adsorption by up to 0.005 eV (0.3%), a wider cell (where the site was the same) by 0.04 eV (2.4%), and more held layers by 0.09 eV (5.5%), where the percentages are of those energies' mean size. Its outer atoms shift off their symmetric places, in patterns that lie within 0.02 eV a cell of one another. The film is taken to be this form of the crystal, though it may grow in another, or be amorphous.", "method": "Plane-wave PAW DFT. rev-vdW-DF2 made the structures and vibrations, from starts that learned potentials proposed, and r²SCAN+rVV10, optB88-vdW and RPBE are single points on those structures. optB88-vdW is close kin to rev-vdW-DF2, so their agreement shows little, and RPBE has no dispersion, so it binds large fragments too weakly. A star marks what is adsorbed. Each fragment is alone in its cell on a clean face, where a film that grows is crowded and rough. Energies are electronic, with no zero-point energy unless they say so. The slab is W24Si60, with its lowest 48 atoms held, in a cell of 1.24 nm² by 25 Å, with a dipole correction. Its k-mesh is 2×2 shifted for structures and 3×3 for energies, which are extrapolated from a Gaussian smearing of 0.2 eV. Each energy had a search for lower electronic states. rev-vdW-DF2's also tested for a magnet, and the other methods have spin only where it found one. Free molecules and solids were relaxed in rev-vdW-DF2 too, in cells and meshes of their own, and each method has one cutoff for them and the slab. Atoms count as bonded within 1.22 times the sum of their covalent radii plus 0.1 Å, and hollows of different stacking aren't told apart. Wavenumbers are with the slab held still, so by the reduced mass the stretch of a bond to one of its atoms is too low, by up to about half where that atom is much the lighter.", "search": "The learned potential PET-MAD relaxed 40 starts, which were made by docking it at random sites. It then tried 16 changes to the lowest. Another learned potential relaxed 96 more starts. DFT relaxed 5 of the proposed structures.", "known_errors": ["Against 9 binding energies of H, O and small molecules on Ru, Rh and Ir, derived from measurements, the mean absolute error was 0.33 eV (29% of the mean size) in rev-vdW-DF2, 0.49 (43%) in r²SCAN+rVV10, 0.33 (29%) in optB88-vdW and 0.29 (25%) in RPBE. In rev-vdW-DF2, all of them were too strong. RPBE's error is mostly that of NH₃ and two alkanes, which it binds too weakly or not at all. In rev-vdW-DF2, 7 differences between them of over 0.2 eV (0.61 on average) were 25% off, and 100% had the right sign. So rev-vdW-DF2 missed our pass mark (0.2 eV and 25%, with differences under 50% off and 85% right in sign). Trends between faces are barely tested. No measured case had a halogen, a precursor or a large ligand, or was on Mo or a compound.", "A random 75 early fragments were searched again, about three times as hard and from another seed. In rev-vdW-DF2 that found a state over 0.1 eV lower (3% of a mean formation energy) in 6 of them, by at most 0.8 eV. The larger ones among them had had about 50 to 65 starts on PET-MAD, where later ones have 112."], "first_starts_that_became_something_else_on_PET-MAD": {"SiH2* + I*": 12, "SiH* + H* + I*": 1}, "formation_energy_eV": {"reaction": "SiH4(g) + HI(g) → SiH2I* + 1.5 H2(g)", "rev-vdW-DF2": -1.74, "r²SCAN+rVV10": -1.85, "optB88-vdW": -1.8, "RPBE": -1.16, "range": "0.69 eV, 42% of their mean size (0.11 eV without RPBE)", "signs": "agree"}, "in_rev-vdW-DF2": {"bonded": "Si to 1 Si", "bonds_to_the_slab_Å": {"Si1–Si(s)": [2.35]}, "own_bonds_Å": {"Si1–H2": 1.5, "Si1–H3": 1.5, "Si1–I4": 2.49}, "bader_charge_e": -0.08, "bader_charges_e": {"Si1": 1.71, "H2": -0.63, "H3": -0.63, "I4": -0.53}, "work_function_eV": {"clean": 4.63, "with_it": 4.74}, "largest_move_of_a_slab_atom_Å": 0.08, "wavenumbers_cm-1": "12 23 51 59 276 335 420 595 689 888 2124 2145", "structure_Å": "Si1 0.00 0.00 2.43; H2 -0.57 1.24 3.02; H3 -0.63 -1.20 3.06; I4 2.41 -0.05 3.04; Si(s) -0.07 0.00 0.08"}, "doubts": ["Some of these results are doubtful; see the notes after them."], "notes_on_the_results": {"doubts": ["In DFT 1 of its 5 starts didn't stay whole, and the lowest of those became SiH2* + I*, so this minimum may be a high and short-lived one, whose energy is no guide to how strongly the face binds it."]}, "run_times": ["a search for a fragment's poses with the learned potential PET-MAD (88 atoms): 162 s on 16 vCPUs (Intel Xeon).", "relaxations with a learned potential, and not DFT (88 atoms): 20 s on one shared H100.", "rev-vdW-DF2 relaxation of a slab, 6 runs (84 to 88 atoms): 26 to 399 s each on 16 vCPUs (AMD EPYC, Intel Xeon).", "rev-vdW-DF2 single point on a slab, with a search for lower electronic states, 3 runs (84 to 88 atoms): 16 to 266 s each on 16 vCPUs (AMD EPYC).", "r²SCAN+rVV10 single point on a slab, with a search for lower electronic states, 2 runs (84 to 88 atoms): 82 to 85 s each on 16 vCPUs (AMD EPYC).", "optB88-vdW single point on a slab, with a search for lower electronic states, 2 runs (84 to 88 atoms): 29 to 90 s each on 16 vCPUs (AMD EPYC, Intel Xeon).", "RPBE single point on a slab, with a search for lower electronic states, 2 runs (84 to 88 atoms): 19 to 121 s each on 16 vCPUs (AMD EPYC, Intel Xeon).", "rev-vdW-DF2 force constants of an adsorbate by finite differences in the DFT code (88 atoms): 263 s on 16 vCPUs (AMD EPYC)."]}